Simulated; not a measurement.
{"formula": "Ti12Ga3Sn", "space_group": "Pmmm", "property": "relaxed structure and formation energy", "method": {"name": "r²SCAN", "program": "dft", "known_error": "On alloys and other crystals with few anions or none in our tests, it missed measured formation enthalpies by 0.05 eV per atom and volumes by 1.5% on average. Its competing phases and elements may have used any of our builds. Put on one zero, their energies agreed within 0.13 meV per atom in nine of ten, but about one magnetic run in fifty ended in another state."}, "notes": ["A learned potential took the relaxation's first steps, and DFT finished it. No distortion of lower symmetry was looked for, except any that an order of spins or orbitals brings, so the crystal may be unstable against one.", "The values with spin–orbit coupling rest on a further run, with no atom moved and the spins started along c. All the others leave it out.", "The hull is built from a list of measured and predicted phases of these elements, in the same method. Most of those were relaxed by a learned potential and then loosely by DFT, which in a few left the potential's cell as it was.", "In our tests the cohesive energies of 22 transition metals missed by 0.4 eV per atom on average, and a compound carries its elements' errors in proportion.", "The states at the Fermi level are averaged over about 0.1 eV.", "A label such as Ti1 counts that element's sites, in the structure's order.", "The formation energy is relative to ω-Ti (lower in r²SCAN than its usual form), α-Ga and grey Sn.", "Our list of phases has no other structure of this formula, so none was compared.", "r²SCAN puts grey tin, the reference for Sn, about 0.1 eV per atom too far below white tin, the metal (against the real difference in Mehl et al., arXiv:2010.07168). So a metal's formation energy can be about 0.1 eV too high for each Sn atom, as our fit to measured intermetallics also finds, with a wide scatter. That changes its energy above the hull only where elemental Sn is a competing phase.", "r²SCAN can give a metal moments that are too large, or that the real one lacks, and can choose the wrong order."], "caution": "Some of these results are doubtful; see the notes after them.", "values": {"formation_energy_eV_per_atom": -0.324, "energy_above_hull_meV_per_atom": 21, "cohesive_energy_eV_per_atom": 4.57, "band_gap_eV": 0.0, "states_at_fermi_level_per_eV_per_atom": 1.03, "unenhanced_sommerfeld_coefficient_mJ_per_K2_per_mol_of_atoms": 2.43, "density_g_per_cm3": 5.6, "volume_Å3_per_atom": 16.71, "magnetic_order": "antiferromagnetic", "kind_of_order_is_decided_in_this_method": false, "net_moment_μB_per_formula_unit": 0.0, "formation_energy_with_spin_orbit_eV_per_atom": -0.325, "band_gap_with_spin_orbit_eV": 0.0, "states_at_fermi_level_with_spin_orbit_per_eV_per_atom": 1.03, "dimensions_of_bonding": 3, "is_polar": false, "nearest_neighbours_Å": {"Ti–Ti": 2.48, "Ti–Ga": 2.8, "Ti–Sn": 2.88}, "neighbours": {"Ti1 and Ti3": "10 Ti (2 at 2.50 to 2.57 and 8 at 3.07 to 3.12 Å) and 4 Ga at 2.85 to 2.87 Å", "Ti2 and Ti4": "10 Ti (2 at 2.48 to 2.68 and 8 at 3.14 to 3.20 Å), 2 Ga at 2.83 to 2.84 Å and 2 Sn at 2.88 to 2.89 Å", "Ti5": "10 Ti (2 at 2.54 to 2.58 and 8 at 3.07 to 3.20 Å), 3 Ga (1 at 2.80 and 2 at 2.86 Å) and 1 Sn at 2.92 Å", "Ga1 and Ga2": "12 Ti at 2.80 to 2.87 Å [icosahedron]", "Sn": "12 Ti (4 at 2.88, 4 at 2.89 and 4 at 2.92 Å) [icosahedron]"}, "lowest_mixture_of_other_formulas": [{"formula": "Ti3Ga", "space_group": "P6_3/mmc", "share_of_atoms": 0.75, "formation_energy_eV_per_atom": -0.346, "structure_is_from": "the Materials Project"}, {"formula": "Ti3Sn", "space_group": "Pm-3n", "share_of_atoms": 0.25, "formation_energy_eV_per_atom": -0.344, "structure_is_by_analogy": true}], "energy_above_that_mixture_meV_per_atom": 21}, "structure": {"cell": {"a": 5.119, "b": 5.112, "c": 10.219}, "sites": [["Ti", "2i", 0.2487, 0, 0], ["Ti", "2j", 0.2426, 0, 0.5], ["Ti", "2r", 0, 0.5, 0.1221], ["Ti", "2r", 0, 0.5, 0.3691], ["Ti", "4v", 0.5, 0.248, 0.2433], ["Ga", "1f", 0.5, 0.5, 0], ["Ga", "2q", 0, 0, 0.2498], ["Sn", "1h", 0.5, 0.5, 0.5]], "relaxed_in": "r²SCAN", "before_relaxation": {"source": "a calculated one from the Alexandria database", "space_group": "Pmmm", "cell": {"a": 5.111, "b": 5.113, "c": 10.236}, "sites": [["Ti", "2i", 0.2506, 0, 0], ["Ti", "2j", 0.2433, 0, 0.5], ["Ti", "2r", 0, 0.5, 0.122], ["Ti", "2r", 0, 0.5, 0.3692], ["Ti", "4v", 0.5, 0.2479, 0.2442], ["Ga", "1f", 0.5, 0.5, 0], ["Ga", "2q", 0, 0, 0.2499], ["Sn", "1h", 0.5, 0.5, 0.5]]}}, "notes_on_the_results": {"notes": ["The magnetic order is undecided, since the lowest states are too close to rank with confidence."]}, "run_times": {"relaxation_and_ground_state": ["The learned potential PET-MAD, first guess at the structure, which DFT may not use (16 atoms): 11 s on 4 vCPUs (Intel Xeon).", "r²SCAN single point, 2 runs (16 atoms): 20 s (180 k-points, light settings) and 29 s (48 k-points, spin-polarised) on 4 vCPUs (AMD EPYC).", "r²SCAN single point, 49 runs (spin-polarised): from 14 s to 4.4 min (both of those: 16 atoms, 180 k-points, light settings) on 16 vCPUs, summing to 59 min.", "r²SCAN relaxation, 4 runs (spin-polarised): from 37 s (16 atoms, 144 k-points, 6 steps) to 81 s (32 atoms, 72 k-points, 4 steps) on 16 vCPUs, summing to 3.6 min.", "r²SCAN single point, 11 runs (32 atoms, spin-polarised, light settings): from 2.8 min (108 k-points) to 18 min (96 k-points) on 16 vCPUs (AMD EPYC), summing to 1.9 h.", "r²SCAN single point (32 atoms, 96 k-points, spin-polarised, light settings): 13 min on 32 vCPUs (AMD EPYC).", "r²SCAN single point, with its SCF unconverged (32 atoms, 108 k-points, spin-polarised, light settings): 17 min on 16 vCPUs (Intel Xeon).", "r²SCAN single point with band energies (32 atoms, 160 k-points, bands at 111 k-points, spin-polarised): 3.0 min on 16 vCPUs (AMD EPYC).", "r²SCAN single point with density of states (32 atoms, 32 k-points, 256-point k-mesh for the density of states, spin-polarised): 1.8 min on 16 vCPUs (Intel Xeon).", "r²SCAN+SOC single point with density of states (32 atoms, 32 k-points, 256-point k-mesh for the density of states): 3.0 min on 16 vCPUs (AMD EPYC).", "Together these used 60 vCPU-hours."]}}